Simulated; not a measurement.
{"formula": "MgGeB2O6", "space_group": "C2/c", "property": "elastic stiffness", "method": {"name": "r²SCAN, from the stresses under strains of about 1% with the atoms relaxed, at 0 K", "program": "dft", "known_error": "In our tests of r²SCAN on semiconductors and insulators without moments, the bulk modulus was typically 6% from the measured one (167 crystals), and the shear modulus 4%, mostly too high (57)."}, "notes": ["The constants are the independent ones, in Voigt's notation, with x along a and y in the plane of a and b.", "The first three moduli are a polycrystal's, as Hill's means of Reuss's and Voigt's bounds, and they give the sound speeds and the Debye temperature. The hydrostatic bulk modulus is a single crystal's, in the limit of zero pressure. The minimum conductivity is Cahill's estimate of what vibrations alone would carry in the same solid fully disordered, at high temperature, and isn't the crystal's.", "An elastically stable crystal can still have unstable vibrations.", "The remaining notes are on the crystal's structure and ground state.", "The gap in r²SCAN is typically 20 to 30% too narrow, by our tests."], "caution": "The crystal's structure or ground state is in some doubt; see the notes after the results.", "values": {"bulk_modulus_GPa": 195, "shear_modulus_GPa": 118, "young_modulus_GPa": 295, "poisson_ratio": 0.25, "elastically_stable": true, "elastic_constants_GPa": {"C11": 383, "C12": 154, "C13": 114, "C22": 312, "C23": 119, "C33": 309, "C44": 135, "C55": 124, "C66": 147, "C15": 37.9, "C25": -13.9, "C35": 29.0, "C46": -12.2}, "density_g_per_cm3": 4.09, "hydrostatic_bulk_modulus_GPa": 192, "bulk_modulus_bounds_GPa": [192, 198], "shear_modulus_bounds_GPa": [114, 122], "universal_anisotropy_index": 0.39, "bulk_over_shear_modulus": 1.65, "young_moduli_along_x_y_z_GPa": [284, 221, 247], "linear_compressibilities_along_x_y_z_per_TPa": [1.37, 1.67, 2.15], "longitudinal_sound_speed_km_per_s": 9.28, "transverse_sound_speed_km_per_s": 5.38, "mean_sound_speed_km_per_s": 5.97, "debye_temperature_K": 864, "minimum_lattice_thermal_conductivity_W_per_m_K": 2.6}, "structure": {"cell": {"a": 9.247, "b": 8.187, "c": 5, "beta": 113.12}, "sites": [["Mg", "4e", 0, 0.1002, 0.25], ["Ge", "4e", 0, 0.7203, 0.25], ["B", "8f", 0.2068, 0.4199, 0.1703], ["O", "8f", 0.1107, 0.2769, 0.136], ["O", "8f", 0.1243, 0.1026, 0.6854], ["O", "8f", 0.1588, 0.4535, 0.8357]], "relaxed_in": "r²SCAN", "starting_structure": "a calculated one from the Alexandria database"}, "ground_state": {"method": "r²SCAN", "program": "dft", "energy_above_hull_meV_per_atom": 88, "magnetic_order": "none"}, "notes_on_the_results": {"notes": ["The remaining notes are on the crystal's structure and ground state.", "The crystal lies 88 meV per atom above another structure of this formula, one from Alexandria in space group R-3."]}, "run_times": {"this_property": ["r²SCAN relaxation in a fixed cell for the elastic constants, 9 runs (20 atoms, 120 k-points): from 8 s (3 steps) to 26 s (6 steps) on 16 vCPUs, summing to 2.1 min."]}}